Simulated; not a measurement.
{"formula": "RhSb3", "space_group": "Im-3", "property": "the elastic constants, and the bulk, shear and Young's moduli", "method": {"name": "small strains, starting from the crystal as relaxed in PBEsol", "program": "our DFT code", "run_in": "PBEsol", "as_run": ["Our DFT code strained the relaxed crystal, in PBEsol."], "in_general": "The cell is strained slightly along each independent direction, its atoms are relaxed, and the elastic constants are read from the stresses, in the ground state's own method and magnetic order. The moduli are Hill's means for a dense polycrystal at 0 K. They say how a perfect crystal gives at first, and nothing of when it yields or breaks. Our DFT code, VASP or ABINIT gives the forces and stresses, and our own scripts fit the constants to them. Outside our DFT code they also relax the atoms, and they correct VASP's stress for its cutoff."}, "notes": ["Our DFT code strained the relaxed crystal, in PBEsol."], "values": {"bulk_modulus_in_GPa": 101, "shear_modulus_in_GPa": 56, "Young's_modulus_in_GPa": 143}, "structure": {"cell": {"a": 9.247}, "sites": [["Rh", "8c", 0.25, 0.25, 0.25], ["Sb", "24g", 0, 0.1551, 0.3396]], "relaxed_in": "PBEsol", "starting_structure": "a measured one from the Crystallography Open Database"}, "notes_on_the_results": {"notes": ["Elastic constants in GPa (atoms relaxed under strains of about 2%): C₁₁ = 194, C₁₂ = 53.9, C₄₄ = 48.8.", "A polycrystal, by Hill's mean: bulk modulus 101 GPa, shear modulus 56.4 GPa, Young's modulus 143 GPa, Poisson's ratio 0.26."]}, "run_times": {"this_calculation": ["Our DFT code, PBEsol relaxation in a fixed cell for the elastic constants, 2 runs (16 atoms, 9×9×9 k-mesh): 1.8 min (5 steps) and 4.0 min (6 steps) on 16 vCPUs."]}}